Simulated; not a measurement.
{"formula": "Zr4Ru3Ir", "space_group": "Pmmm", "property": "orbital make-up of the electronic states", "method": {"name": "r²SCAN, with Löwdin's projections of the states", "program": "our DFT code", "known_error": "In our tests on 61 crystals, our DFT code and VASP agreed within 0.05 eV on a centre and 1 point on a share nine times in ten, but another choice of orbitals often changes a share by 10 to 60% of itself, and typically moves a centre by 0.1 eV, or by 0.3 for an early metal's d and 0.7 for a metal's p."}, "notes": ["Our DFT code projects the states on free atoms' orbitals, made orthogonal by Löwdin's method, and our own script averages over energy, so counts and shares are approximate.", "A shell's centre is the mean energy of the middle 80% of its filled states, over all its element's atoms, and its marks are the means around their 10% and 90% points. Its count includes its share of the bonds, so a formally empty shell has one too.", "Energies are from the Fermi level, and states are counted down to −12 eV, or −17 for Zr 4d. A shell may have gaps between its marks, so its centre is a mean and needn't be a level. Weight in a distant band can pull a mark far out, and the centre too.", "Densities of states are of both spins, and are converged to about 5%, except beside narrow peaks and in dips. Those at the Fermi level are averaged over about 0.1 eV, so beside a steep edge they take in its tail.", "The rest of the states lies in shells that aren't named, such as most elements' outer s, or in no orbital, as between the atoms. Most metals' empty p shells aren't projected on, so their neighbours' counts and shares take in part of that weight.", "These states are calculated without spin–orbit coupling, which would split Ir 5d."], "values": {"filled_shells": {"Zr 4d": {"electrons_per_atom": 2.9, "centre_eV": -3.27, "lower_mark_eV": -5.0, "upper_mark_eV": -1.2}, "Ru 4d": {"electrons_per_atom": 7.4, "centre_eV": -3.0, "lower_mark_eV": -4.5, "upper_mark_eV": -1.7}, "Ir 5d": {"electrons_per_atom": 7.9, "centre_eV": -3.74, "lower_mark_eV": -5.0, "upper_mark_eV": -2.0}}, "states_at_the_fermi_level_per_eV_per_atom": 0.46, "mean_states_per_eV_per_atom_in_ranges_from_the_fermi_level": {"−1.5 to 0 eV": 0.32, "−0.3 to 0 eV": 0.32, "0 to 0.3 eV": 0.71, "0 to 1.5 eV": 1.2}, "shares_at_the_fermi_level_percent": {"Ru 4d": 40, "Zr 4d": 38, "Ir 5d": 13, "the rest": 9}, "states_at_the_fermi_level_per_eV_per_atom_of_its_element": {"Zr 4d": 0.35, "Ru 4d": 0.49, "Ir 5d": 0.49}}, "structure": {"cell": {"a": 3.298, "b": 4.598, "c": 9.189}, "sites": [["Zr", "1a", 0, 0, 0], ["Zr", "1c", 0, 0, 0.5], ["Zr", "2r", 0, 0.5, 0.2481], ["Ru", "1f", 0.5, 0.5, 0], ["Ru", "2s", 0.5, 0, 0.2508], ["Ir", "1h", 0.5, 0.5, 0.5]], "relaxed_in": "r²SCAN", "starting_structure": "a calculated one from the Alexandria database"}, "ground_state": {"method": "r²SCAN", "program": "our DFT code", "energy_above_hull_meV_per_atom": 27, "magnetic_order": "none"}, "notes_on_the_results": {"notes": ["Within 1.5 eV of the Fermi level the density of states, per eV and atom and averaged over about 0.1 eV, is highest (1.47) at +1.25 eV. Within 1.5 eV of the Fermi level it is lowest (0.26) at −0.60 eV."]}, "run_times": {"this_property": ["Our DFT code, r²SCAN single point with density of states (8 atoms, 352 k-points, 1,960-point k-mesh for the density of states): 31 s on 16 vCPUs (Intel Xeon)."]}}